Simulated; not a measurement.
{"formula": "Na3Mg(CO3)2Cl", "space_group": "Fd-3", "property": "lattice thermal conductivity", "of": {"temperature_K": 300}, "method": {"name": "the phonons' Boltzmann equation with three-phonon, four-phonon and isotope scattering, and wave-like tunnelling between branches, on forces from r²SCAN", "program": "The DFT code, and phono3py 4.13, with our own scripts for the force constants, the four-phonon rates and the isotopes' scattering", "known_error": "In our test of r²SCAN near 300 K on 44 crystals that are bonded in three dimensions, it lay typically 13% above single crystals' measured values and 50% above polycrystals', and one in ten was off by a factor of 2. Our first tests had four-phonon rates from the quartic constants alone. With this record's method, on r²SCAN's or r²SCAN+rVV10's forces from the DFT code, 68 crystals' conductivities near 300 K lay a median of 12% above their measured values, and missed them by a factor of 1.3 on average. Most of those have no molecular ion."}, "notes": ["The conductivity is a mean over directions, for the perfect lattice as it is at 0 K, whether or not that survives to this temperature.", "The force constants were fitted to the forces in 28 randomly displaced supercells, with Born charges found by perturbation theory with r²SCAN.", "The strongest bonds set the cubic forces' share, which says little of a loosely held atom.", "The carriers' medians are weighted by the heat that each mode carries, and that of the free path needn't be the product of the other two. These medians follow whichever modes still carry the heat, so more scattering can raise them.", "Branches are counted from the lowest at each wavevector.", "The phonons' mesh has 125 wavevectors, and a listed mode's share of the heat is that of all its equivalent wavevectors together. The modes nearest Γ also stand for the longer waves that the mesh misses, so their shares, and those of the lowest frequencies, depend on the mesh.", "Tunnelling between branches is in the conductivity, and is left out of the shares of the heat and of the medians.", "Wavevectors q are in the reciprocal axes of the conventional cell.", "The remaining notes are on the crystal's structure and ground state.", "The gap in r²SCAN is typically 20 to 30% too narrow, by our tests."], "values": {"conductivity_W_per_m_K": 1.3, "isotopically_pure_conductivity_W_per_m_K": 1.3, "conductivity_in_100_nm_grains_W_per_m_K": 1.2, "frequency_below_which_heat_is_carried_in_100_nm_grains_cm-1": {"50%": 55, "90%": 199}, "percent_of_heat_by_the_lowest_three_branches_in_100_nm_grains": 61, "lattice_thermal_diffusivity_mm2_per_s": 0.59, "isochoric_heat_capacity_MJ_per_m3_K": 2.2, "heat_carriers": {"median_free_path_nm": 9.2, "median_speed_km_per_s": 2.9, "median_lifetime_ps": 3.6, "percent_of_heat_capacity_that_carries_half_the_heat": 0.48}, "frequency_below_which_heat_is_carried_cm-1": {"50%": 52, "90%": 185}, "percent_of_heat_by_frequency_cm-1": {"0 to 50": 39, "50 to 100": 37, "100 to 150": 10, "150 to 200": 5, "200 to 250": 3, "250 to 300": 3, "over 300": 3}, "percent_of_heat_by_branch": {"1": 26, "2": 22, "3": 19, "4": 5, "5": 1, "6": 2, "7 to 156": 26}, "modes_that_carry_the_most_heat": [{"branch": 2, "at": "q = (1/5, 1/5, 1/5)", "equivalent_wavevectors": 8, "frequency_cm-1": 28, "speed_km_per_s": 3.1, "lifetime_ps": 12, "percent_of_heat": 9.8}, {"branch": 1, "at": "q = (1/5, 1/5, 1/5)", "equivalent_wavevectors": 8, "frequency_cm-1": 28, "speed_km_per_s": 3.1, "lifetime_ps": 12, "percent_of_heat": 9.8}, {"branch": 3, "at": "q = (1/5, 1/5, 1/5)", "equivalent_wavevectors": 8, "frequency_cm-1": 51, "speed_km_per_s": 5.1, "lifetime_ps": 3.7, "percent_of_heat": 8.2}, {"branch": 1, "at": "q = (2/5, 2/5, 0)", "equivalent_wavevectors": 12, "frequency_cm-1": 44, "speed_km_per_s": 2.9, "lifetime_ps": 9.1, "percent_of_heat": 7.8}, {"branch": 3, "at": "q = (2/5, 0, 0)", "equivalent_wavevectors": 6, "frequency_cm-1": 55, "speed_km_per_s": 4.7, "lifetime_ps": 5.3, "percent_of_heat": 7.2}, {"branch": 2, "at": "q = (2/5, 0, 0)", "equivalent_wavevectors": 6, "frequency_cm-1": 36, "speed_km_per_s": 3.5, "lifetime_ps": 5.6, "percent_of_heat": 4.1}, {"branch": 2, "at": "q = (3/5, 1/5, 1/5)", "equivalent_wavevectors": 24, "frequency_cm-1": 54, "speed_km_per_s": 2.6, "lifetime_ps": 3.3, "percent_of_heat": 4.1}, {"branch": 4, "at": "q = (3/5, 3/5, 1/5)", "equivalent_wavevectors": 24, "frequency_cm-1": 70, "speed_km_per_s": 2.7, "lifetime_ps": 2.7, "percent_of_heat": 3.3}], "heat_capacity_weighted_anharmonic_linewidth_percent_of_frequency": 3.1, "cubic_forces_at_classical_thermal_displacements_percent_of_harmonic": 14, "four_phonon_percent_of_heat_carrying_phonons_scattering": 9, "tunnelling_percent_of_conductivity": 39}, "structure": {"origin_choice": 2, "cell": {"a": 14}, "sites": [["Na", "48f", 0.3981, 0.125, 0.125], ["Mg", "16c", 0, 0, 0], ["C", "32e", 0.2169, 0.2169, 0.2169], ["O", "96g", 0.014, 0.1046, 0.2711], ["Cl", "16d", 0.5, 0.5, 0.5]], "relaxed_in": "r²SCAN", "starting_structure": "a measured one from the Crystallography Open Database"}, "ground_state": {"method": "r²SCAN", "program": "dft", "energy_above_hull_meV_per_atom": 0, "magnetic_order": "none"}, "notes_on_the_results": {"notes": ["The isotopes' scattering is by Tamura's formula, with each atom's density of modes from our own sum over 6,410 wavevectors, in place of phono3py's widths.", "The four-phonon rates are our own sum of the golden rule. Beside the quartic constants, their amplitude has the cubic ones in second order, which cancel much of the quartic term where stiff bonds swing.", "Resonances, which the three-phonon rates already count, are subtracted from the four-phonon ones, and a rate that then falls below zero is set to zero.", "The conductivity may not be converged, since the mesh of phonons has only 125 wavevectors.", "The conductivity would be 7% higher without four-phonon scattering, and unchanged in the relaxation-time approximation.", "Our own correction for the longest sound waves, which phono3py's mesh samples poorly, gives 12% of the conductivity.", "The grains' walls are taken to scatter every phonon. The conductivity in grains includes 0.50 W/(m K) of tunnelling, which was calculated again with the walls' scattering added to the modes' widths.", "Tunnelling isn't calculated again for the mean values without four-phonon scattering and with one isotope of each element, but is held at 0.50 W/(m K).", "By the fitted force constants, the lowest optical mode at Γ is 61 cm⁻¹, with 65% of its kinetic energy on Cl, 15% on Na and 15% on O; and the lowest mode of the waves that double the cell, at L, is 55 cm⁻¹, moving the atoms mostly across the wavevector, with 44% of its kinetic energy on O, 27% on Na and 11% on Mg. A mode can be low because its atoms are heavy, so these shares needn't show which atom is held most loosely.", "A separate calculation of its harmonic spectrum, by frozen waves, found no imaginary mode at its own wavevectors."]}, "run_times": {"this_property": ["Drawing of randomly displaced supercells: 5 s on 4 vCPUs (AMD EPYC).", "r²SCAN single point, 32 runs: from 9 s (156 atoms, 2 k-points) to 44 s (208 atoms, 4 k-points) on 16 vCPUs, summing to 13 min.", "r²SCAN DFPT permittivity and Born charges with their ground state (52 atoms, 16 k-points, further k-points of its own for the field's response): 24 s on 16 vCPUs (AMD EPYC).", "phono3py and our own script, phonon Boltzmann transport with three-phonon scattering and randomly sampled four-phonon processes, after a fit of force constants to given forces (52 atoms, 125 three-phonon q-points): 17 min on 16 vCPUs (AMD EPYC).", "Together these used 8.2 vCPU-hours."]}}